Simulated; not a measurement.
{"formula": "Mg2HgS3", "space_group": "Fdd2", "property": "point defect", "of": {"defect": "S on Hg's site"}, "method": {"name": "HSE06 supercell at one k-point, with the atoms held where r²SCAN left them after a search in PBEsol, and corrected for its size", "program": "VASP 6.6.1, with our DFT code for the band gap and the permittivities, and pydefect 0.10.1 for the correction"}, "notes": ["Charges from +4 to −2 were calculated, in a supercell of 72 atoms whose images lie 11.5 Å apart. There, at one mean-value k-point, away from Γ, VASP relaxed 29 defect structures with PBEsol, and then, with r²SCAN, the best at each charge that the defect held. A relaxation stops, often at its first step in the second functional, once it is predicted to gain under 4 meV more in the first or 8 meV in the second, and that gain is counted. One that runs out of steps may have up to 50 meV left. The size correction (after Kumagai and Oba) uses a static permittivity of 9.1 to 9.9 by axis.", "Only the nearest neighbours are listed, so longer bonds may be left out.", "The remaining notes are on the crystal's structure and ground state.", "The gap in r²SCAN is typically 20 to 30% too narrow, by our tests."], "caution": "Some of these results are doubtful; see the notes after them.", "values": {"host_band_gap_eV": 2.75, "stable_charges": [2, 1, 0, -2], "further_charges_may_be_stable": true, "transition_levels": [{"charges": "+2/+1", "above_valence_band_eV": 0.28, "below_conduction_band_eV": 2.46}, {"charges": "+1/0", "above_valence_band_eV": 0.98, "below_conduction_band_eV": 1.77}, {"charges": "0/-2", "above_valence_band_eV": 2.02, "below_conduction_band_eV": 0.73}]}, "structure": {"cell": {"a": 8.116, "b": 24.353, "c": 11.504}, "sites": [["Mg", "8a", 0, 0, 0], ["Mg", "8a", 0, 0, 0.4986], ["Mg", "16b", 0.0015, 0.1657, 0.4978], ["Hg", "16b", 0.0004, 0.3312, 0.4989], ["S", "16b", 0, 0.2455, 0.3684], ["S", "16b", 0.0102, 0.0811, 0.875], ["S", "16b", 0.0092, 0.4173, 0.8775]], "relaxed_in": "r²SCAN", "starting_structure": "a calculated one from the Alexandria database"}, "ground_state": {"method": "r²SCAN", "program": "our DFT code", "energy_above_hull_meV_per_atom": 34, "magnetic_order": "none"}, "notes_on_the_results": {"notes": ["VASP then ran HSE06 on five of the defect's structures and on the perfect cell, with the atoms held. Those are the states that were stable in r²SCAN or might become so, and the hybrid hasn't tested any other charge. The valence-band top is the perfect cell's highest level, moved by r²SCAN's step from its k-point to the true top, and the gap of 2.7 eV is HSE06's by our DFT code. These values leave out spin–orbit coupling, which hardly changes the ground state's gap.", "As the Fermi level rises through the gap, the defect's charge goes from +2 to +1, then 0, then −2. (+2/+1) lies 0.28 eV above the valence-band top and 2.46 eV below the conduction-band bottom. (+1/0) lies 0.98 eV above the valence-band top and 1.77 eV below the conduction-band bottom. (0/−2) lies 2.02 eV above the valence-band top and 0.73 eV below the conduction-band bottom. It takes more than one electron at once, but there the charge −1 lies 0.09 eV higher, so near that a negative U isn't shown.", "Counting from the valence-band top, the study from r²SCAN's energies, in the same gap, has (+2/+1) at 0.39 eV; (+1/0) at 1.03 eV; (0/−2) at 1.97 eV.", "At a charge of +2, it has 4 S at 2.05 to 2.73 Å, where Hg had 4 S at 2.57 Å. At a charge of +1, with one unpaired electron and 83% of the atoms' spin on three S, it has 2 S at 2.06 to 2.11 Å, where Hg had 4 S at 2.57 Å (of which 2 S are now 2.99 to 3.02 Å away), and lies 0.6 Å off the site. At a charge of 0, it has 2 S at 2.18 Å, where Hg had 4 S at 2.57 Å (of which 2 S are now 2.82 to 3.48 Å away), and lies 0.9 Å off the site. At a charge of −2, it has 1 S at 2.13 Å and 2 Mg at 2.51 Å, where Hg had 4 S at 2.57 Å (of which 3 S are now 3.06 to 3.82 Å away), and lies 1.8 Å off the site, and one S atom has moved 1.0 Å away from the defect's site.", "That near the valence-band top, and at so high a charge, (+2/+1) may not lie in the gap at all, given the error of the correction for the cell's size.", "HSE06 often makes so wide a gap too narrow, by a few tenths of an eV or, in the widest, by over 2 eV, so levels may lie further from one edge or both than is given, and one just inside the true gap may be missed."], "on_the_method": {"known_error": "This sort of defect wasn't checked systematically, but donors' levels deeper than 0.1 eV were 0.3 eV from measured ones on average, and anion vacancies' 0.5 eV."}}, "run_times": {"this_property": ["Our DFT code, r²SCAN single point (24 atoms, 25 k-points): 18 s on 4 vCPUs (AMD EPYC).", "Our DFT code, HSE06 single point (24 atoms, 25 k-points): 1.7 min on 32 vCPUs (AMD EPYC).", "Our DFT code, r²SCAN single point with band energies (24 atoms, 32 k-points, bands at 4 k-points): 32 s on 4 vCPUs (AMD EPYC).", "Our DFT code, r²SCAN DFPT Γ-point phonons, permittivity and Born charges with their ground state (24 atoms, 32 k-points, further k-points of its own for the field's response): 3.4 min on 16 vCPUs (AMD EPYC).", "pydefect, finite-size charge corrections, 31 runs: 2 to 4 s each on 4 vCPUs (AMD EPYC), summing to 86 s.", "Its runs, timed or not, include those on the perfect crystal, and the semilocal search for the defect's structures."]}}